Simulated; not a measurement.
{"formula": "LiZnPO4·H2O", "space_group": "Pna2_1", "property": "electronic permittivity and Born charges", "method": {"name": "HSE06 perturbation theory, with the ions held, on the structure from r²SCAN", "program": "dft", "known_error": "In our tests of HSE06 on 19 crystals without moments, the electronic permittivity was typically 2% from the measured one, and at worst 35% too low, but no tested crystal was molecular or hydrogen-bonded."}, "notes": ["The indices and the reflectance, at normal incidence, hold well below the gap and above the vibrations, and the polarisability is by Clausius and Mossotti's relation. A single permittivity is a mean over directions, and the single index and the reflectance follow from the mean electronic permittivity. The principal indices are listed lowest first, and the birefringence is their spread.", "Tensors have x along a and y in the plane of a and b, and a Born tensor is that of the atom at its site's listed position, with a row for each direction of the field. An element's sites are numbered in the structure's order.", "The structure's stability wasn't tested in HSE06.", "The remaining notes are on the crystal's structure and ground state.", "The gap in r²SCAN is typically 20 to 30% too narrow, by our tests."], "values": {"electronic_permittivity": 2.38, "refractive_index": 1.54, "principal_refractive_indices": [1.535, 1.537, 1.559], "birefringence": 0.025, "reflectance_below_the_gap": 0.046, "electronic_polarisability_Å3_per_formula_unit": 8.04, "electronic_permittivity_tensor": [[2.36, 0, 0], [0, 2.35, 0], [0, 0, 2.43]], "born_charges_e": [{"site": "Li", "mean": 1.05, "tensor": [[1.01, -0.1, 0.02], [-0.11, 1.04, -0.04], [-0.08, 0.01, 1.1]]}, {"site": "Zn", "mean": 2.1, "tensor": [[2.15, -0.17, -0.01], [-0.12, 2.0, 0.16], [-0.01, -0.18, 2.14]]}, {"site": "H1", "mean": 0.51, "tensor": [[0.38, 0.04, 0.01], [0.02, 0.57, 0.11], [0, 0.13, 0.59]]}, {"site": "H2", "mean": 0.51, "tensor": [[0.4, -0.08, 0.04], [-0.07, 0.58, -0.17], [0.03, -0.17, 0.55]]}, {"site": "P", "mean": 3.39, "tensor": [[3.57, -0.05, -0.05], [0.36, 3.21, -0.4], [0.17, 0.34, 3.41]]}, {"site": "O1", "mean": -0.96, "tensor": [[-0.87, -0.05, -0.05], [-0.03, -1.04, -0.1], [-0.02, -0.05, -0.98]]}, {"site": "O2", "mean": -1.63, "tensor": [[-2.37, 0.41, -0.19], [0.22, -1.28, 0.24], [-0.17, 0.1, -1.23]]}, {"site": "O3", "mean": -1.64, "tensor": [[-1.08, 0.04, -0.07], [-0.02, -2.06, -0.42], [-0.11, -0.58, -1.79]]}, {"site": "O4", "mean": -1.64, "tensor": [[-1.16, -0.14, -0.07], [-0.19, -1.34, 0.4], [-0.13, 0.27, -2.43]]}, {"site": "O5", "mean": -1.69, "tensor": [[-2.02, 0.8, -0.32], [0.9, -1.67, 0.21], [-0.2, 0.08, -1.37]]}]}, "structure": {"cell": {"a": 10.789, "b": 7.946, "c": 4.978}, "sites": [["Li", "4a", 0.1906, 0.1881, 0], ["Zn", "4a", 0.1237, 0.3786, 0.4998], ["H", "4a", -0.0168, 1.0039, 0.6118], ["H", "4a", 0.025, 0.8228, 0.5804], ["P", "4a", 0.1636, 0.5942, 0.9964], ["O", "4a", 0.0221, 0.0904, 0.9874], ["O", "4a", 0.0436, 0.6866, 0.9199], ["O", "4a", 0.1613, 0.4142, 0.8773], ["O", "4a", 0.1788, 0.5794, 0.3039], ["O", "4a", 0.2263, 0.1917, 0.3777]], "relaxed_in": "r²SCAN", "starting_structure": "a calculated one from the Materials Project"}, "ground_state": {"method": "r²SCAN", "program": "dft", "energy_above_hull_meV_per_atom": 11, "magnetic_order": "none"}, "notes_on_the_results": {"notes": ["The remaining notes are on the crystal's structure and ground state.", "Another structure of this formula, a measured one (COD 7028168) in space group Pca2_1, lies 5 meV per atom below the crystal."]}, "run_times": {"this_property": ["HSE06 single point (40 atoms, 8 k-points): 25 s on 16 vCPUs (AMD EPYC).", "HSE06 DFPT permittivity and Born charges with their ground state (40 atoms, 8 k-points, further k-points of its own for the field's response): 80 s on 16 vCPUs (AMD EPYC).", "Together these used 28 vCPU-minutes."]}}